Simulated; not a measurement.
{"formula": "MgZnSeS", "space_group": "R3m", "property": "point defect", "of": {"defect": "S on Se's site"}, "method": {"name": "HSE06 supercell at one k-point, with the atoms held where r²SCAN left them after a search in PBEsol, and corrected for its size", "program": "VASP 6.6.1, with our DFT code for the band gap and the permittivities, and pydefect 0.10.1 for the correction"}, "notes": ["Charges from +2 to −2 were calculated, in a supercell of 48 atoms whose images lie 10.6 Å apart. There, at one mean-value k-point, away from Γ, VASP relaxed 17 defect structures with PBEsol, and then, with r²SCAN, the best at each charge that the defect held. A relaxation stops, often at its first step in the second functional, once it is predicted to gain under 4 meV more in the first or 8 meV in the second, and that gain is counted. One that runs out of steps may have up to 50 meV left. The size correction (after Kumagai and Oba) uses a static permittivity of 7.6 to 7.9 by axis.", "VASP then ran HSE06 on one of the defect's structures and on the perfect cell, with the atoms held. Those are the states that were stable in r²SCAN or might become so, and the hybrid hasn't tested any other charge. The valence-band top is the perfect cell's highest level, moved by r²SCAN's step from its k-point to the true top, and the gap of 3.0 eV is HSE06's by our DFT code.", "An electron that might trap itself beside it wasn't sought. Only the nearest neighbours are listed, so longer bonds may be left out.", "The remaining notes are on the crystal's structure and ground state.", "The gap in r²SCAN is typically 20 to 30% too narrow, by our tests."], "caution": "Some of these results are doubtful; see the notes after them.", "values": {"host_band_gap_eV": 3.02, "stable_charges": [0], "transition_levels": []}, "structure": {"cell": {"a": 4.011, "c": 19.619}, "sites": [["Mg", "3a", 0, 0, 0], ["Zn", "3a", 0, 0, 0.4923], ["Se", "3a", 0, 0, 0.8683], ["S", "3a", 0, 0, 0.3731]], "relaxed_in": "r²SCAN", "starting_structure": "a calculated one from the Alexandria database"}, "ground_state": {"method": "r²SCAN", "program": "our DFT code", "energy_above_hull_meV_per_atom": 26, "magnetic_order": "none"}, "notes_on_the_results": {"notes": ["The defect is neutral at every Fermi level, with no level found in the gap. No positive state was found to be stable in the gap. No negative state was found to be stable in the gap.", "Counting from the valence-band top, the study from r²SCAN's energies, in the same gap, has no level in the gap.", "At a charge of 0, it has 3 Zn at 2.37 Å and 1 Mg at 2.49 Å, where Se had 3 Zn at 2.46 Å and 1 Mg at 2.58 Å.", "HSE06 often makes so wide a gap too narrow, by a few tenths of an eV or, in the widest, by over 2 eV, so levels may lie further from one edge or both than is given, and one just inside the true gap may be missed."], "on_the_method": {"known_error": "This sort of defect wasn't checked systematically, but donors' levels deeper than 0.1 eV were 0.3 eV from measured ones on average, and anion vacancies' 0.5 eV."}}, "run_times": {"this_property": ["Our DFT code, r²SCAN single point (4 atoms, 108 k-points): 4 s on 4 vCPUs (AMD EPYC).", "Our DFT code, HSE06 single point (4 atoms, 108 k-points): 11 s on 16 vCPUs (AMD EPYC).", "Our DFT code, r²SCAN single point with band energies (4 atoms, 196 k-points, bands at 4 k-points): 5 s on 4 vCPUs (AMD EPYC).", "Our DFT code, r²SCAN DFPT Γ-point phonons, permittivity and Born charges with their ground state (4 atoms, 196 k-points, further k-points of its own for the field's response): 27 s on 4 vCPUs (AMD EPYC).", "pydefect, finite-size charge corrections, 15 runs: 2 to 3 s each on 4 vCPUs (AMD EPYC), summing to 33 s.", "Its runs, timed or not, include those on the perfect crystal, and the semilocal search for the defect's structures."]}}